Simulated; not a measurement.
{"material": "amorphous Zr₀.₇Y₀.₃O₁.₈₅ on 4H-SiC", "family": "amorphous insulators on GaN and silicon carbide", "design": {"channel": "4H-SiC", "host": "Zr", "guest": "Y", "share": 0.3, "nitrogen": 0}, "what": "one cell of amorphous Zr₀.₇Y₀.₃O₁.₈₅", "formula": "Y10Zr24O63", "method": "Quenched from the melt with the learned potential PET-MAD, which also gave the vibrations, and relaxed with its cell in r²SCAN (our DFT code). The gap with vibrations is from one snapshot, so its difference from the gap at rest is noisy. A gap is at Γ. It passes over one filled level for every 20 anions, and up to as many empty ones that are spread over fewer than ten atoms. The optical permittivity is from r²SCAN in VASP.", "check_against_measurements": {"summary": "Barriers for holes were compared with 18 photoemission values from three groups, mostly of simple oxides on GaN. A change of insulator within one group's values was 0.63 eV off, against 1.03 eV for predicting no change, but among the metal oxides alone it was hardly better than predicting no change. Barriers for electrons failed the same check (1.6 eV off, no better than no change), and oxynitrides, the interface's own dipole and the other properties are unchecked.", "properties": {"barrier for holes": {"bar": "missed, with an error in a change of 0.63 eV, where 0.5 was allowed and predicting no change gives 1.03", "least_change_taken_as_resolved": "0.65 eV"}}, "failed": {"barrier for electrons": "an error in a change of 1.63 eV, against a bar of 0.50 and 1.60 for predicting no change"}}, "caveats": ["The hybrid's gaps of these glasses can miss those of real films by about 2 eV either way. Silica's is 9.9 eV against a measured 8.9 (Afanas'ev and Stesmans, 2000), and MgO's barriers on GaN are 2.3 eV for holes and 0.1 for electrons, against a measured 1.2 and 2.8 (Supardan and colleagues, 2019)."], "caution": "Some of these results are doubtful; see the notes after them.", "quench_ps": 13.8, "partly_crystallised": true, "density_g_cm3": 5.044, "optical_permittivity_zz": 4.091, "gap_ev": {"r2scan": 4.455, "hse06": 5.519, "dielectric_dependent_pbe0": 6.234, "dielectric_dependent_pbe0_with_vibrations": 6.207}, "cations": {"Y": {"anions_around": 6.7, "median_bond_angstrom": 2.296}, "Zr": {"anions_around": 6.333, "median_bond_angstrom": 2.116}}, "largest_force_left_ev_angstrom": 0.038, "structure_from_learned_potential": {"lattice_angstrom": [[11.09, 0.0, 0.0], [0.0, 11.09, 0.0], [0.0, 0.0, 11.09]], "sites_fractional": [["O", 0.3092, 0.2063, 0.9284], ["Y", 0.0421, 0.3597, 0.8284], ["O", 0.7402, 0.2289, 0.9987], ["O", 0.2124, 0.6808, 0.9361], ["Zr", 0.2778, 0.5624, 0.6274], ["O", 0.933, 0.5693, 0.7865], ["O", 0.399, 0.5837, 0.0273], ["Zr", 0.1708, 0.9086, 0.1627], ["O", 0.0989, 0.7694, 0.2634], ["O", 0.77, 0.1016, 0.1981], ["O", 0.9007, 0.0333, 0.9601], ["O", 0.8516, 0.7599, 0.9318], ["O", 0.1234, 0.6467, 0.6962], ["O", 0.6887, 0.0257, 0.8055], ["Y", 0.7175, 0.0629, 0.4017], ["Zr", 0.8861, 0.2331, 0.1405], ["O", 0.4774, 0.975, 0.7467], ["O", 0.1969, 0.0265, 0.0078], ["Zr", 0.0481, 0.1003, 0.3685], ["O", 0.8393, 0.384, 0.2196], ["O", 0.8375, 0.3324, 0.8049], ["O", 0.6787, 0.4947, 0.7565], ["Zr", 0.6046, 0.1367, 0.1255], ["Zr", 0.037, 0.703, 0.8777], ["Zr", 0.3909, 0.6923, 0.8794], ["O", 0.5157, 0.3772, 0.9768], ["O", 0.103, 0.5004, 0.4946], ["O", 0.557, 0.0467, 0.2732], ["O", 0.0598, 0.5064, 0.2405], ["O", 0.7932, 0.6833, 0.6354], ["O", 0.3662, 0.4294, 0.5261], ["O", 0.3363, 0.8676, 0.2301], ["Zr", 0.0649, 0.9969, 0.8738], ["Y", 0.3813, 0.0344, 0.3504], ["O", 0.547, 0.2924, 0.2079], ["O", 0.9812, 0.9673, 0.2268], ["Zr", 0.1467, 0.6197, 0.3573], ["O", 0.893, 0.4202, 0.5697], ["O", 0.8861, 0.1783, 0.3942], ["Zr", 0.6818, 0.3843, 0.9102], ["Zr", 0.9371, 0.8213, 0.3634], ["O", 0.594, 0.2841, 0.7677], ["O", 0.02, 0.5786, 0.0178], ["O", 0.7696, 0.1654, 0.6515], ["O", 0.0088, 0.1514, 0.785], ["Zr", 0.8656, 0.8895, 0.0768], ["Zr", 0.5893, 0.9155, 0.9121], ["O", 0.7743, 0.8679, 0.4223], ["O", 0.4039, 0.8665, 0.9404], ["O", 0.1947, 0.4111, 0.9489], ["Zr", 0.2772, 0.2711, 0.5578], ["Y", 0.5181, 0.3698, 0.4059], ["Zr", 0.1945, 0.5418, 0.0723], ["O", 0.6218, 0.2479, 0.5159], ["O", 0.6551, 0.4904, 0.506], ["Zr", 0.3449, 0.0414, 0.8741], ["O", 0.8649, 0.6218, 0.3991], ["Y", 0.419, 0.7064, 0.3159], ["Zr", 0.7513, 0.646, 0.8258], ["O", 0.5256, 0.5407, 0.2788], ["Y", 0.9767, 0.3709, 0.3859], ["O", 0.2926, 0.6665, 0.4682], ["Zr", 0.7307, 0.3581, 0.6298], ["Y", 0.8777, 0.5675, 0.1498], ["O", 0.5603, 0.0065, 0.5265], ["Zr", 0.458, 0.446, 0.1361], ["Y", 0.1873, 0.2337, 0.0849], ["O", 0.3187, 0.9269, 0.5075], ["Y", 0.1544, 0.8523, 0.6121], ["Zr", 0.4554, 0.8632, 0.5963], ["Zr", 0.5788, 0.1235, 0.6707], ["O", 0.0027, 0.2666, 0.0016], ["O", 0.3785, 0.2172, 0.4192], ["O", 0.3403, 0.755, 0.6961], ["O", 0.295, 0.3826, 0.159], ["Zr", 0.7078, 0.662, 0.4806], ["O", 0.0501, 0.8504, 0.014], ["O", 0.2788, 0.6063, 0.2307], ["Zr", 0.9668, 0.5907, 0.598], ["O", 0.0413, 0.7285, 0.4924], ["O", 0.5083, 0.0736, 0.9827], ["O", 0.2049, 0.0672, 0.2548], ["O", 0.3919, 0.5417, 0.7676], ["Y", 0.3835, 0.3494, 0.8238], ["O", 0.5876, 0.7379, 0.8431], ["O", 0.0447, 0.2403, 0.2326], ["O", 0.0377, 0.9531, 0.4699], ["O", 0.5414, 0.748, 0.4785], ["O", 0.1191, 0.2317, 0.4753], ["O", 0.0225, 0.8552, 0.7676], ["O", 0.8555, 0.7567, 0.1999], ["Zr", 0.8293, 0.1495, 0.8287], ["O", 0.3876, 0.1922, 0.6865], ["O", 0.208, 0.3856, 0.6992], ["O", 0.2139, 0.9925, 0.7599], ["O", 0.7459, 0.5373, 0.9861], ["O", 0.686, 0.9176, 0.0586]]}, "structure_after_r2scan": {"lattice_angstrom": [[11.072, 0.115, -0.065], [0.115, 11.396, -0.286], [-0.065, -0.286, 10.671]], "sites_fractional": [["O", 0.3014, 0.2164, 0.9588], ["Y", 0.0297, 0.408, 0.8567], ["O", 0.7434, 0.244, 0.9946], ["O", 0.2153, 0.7078, 0.933], ["Zr", 0.2654, 0.542, 0.635], ["O", 0.9209, 0.5757, 0.7714], ["O", 0.4047, 0.601, 0.0293], ["Zr", 0.1793, 0.9051, 0.1521], ["O", 0.1296, 0.7367, 0.2261], ["O", 0.7484, 0.1183, 0.1886], ["O", 0.9068, 0.0506, 0.9788], ["O", 0.8485, 0.7701, 0.9057], ["O", 0.1153, 0.6419, 0.6908], ["O", 0.692, 0.0364, 0.8092], ["Y", 0.7136, 0.0838, 0.3989], ["Zr", 0.8949, 0.2139, 0.1288], ["O", 0.4781, 0.9839, 0.7512], ["O", 0.2018, 0.0165, 0.0051], ["Zr", 0.0521, 0.0898, 0.3754], ["O", 0.8571, 0.3723, 0.2062], ["O", 0.8382, 0.3388, 0.8007], ["O", 0.6663, 0.4956, 0.7541], ["Zr", 0.5978, 0.1964, 0.1244], ["Zr", 0.0305, 0.7129, 0.8622], ["Zr", 0.3967, 0.7091, 0.8784], ["O", 0.5226, 0.3791, 0.0001], ["O", 0.0887, 0.4896, 0.4865], ["O", 0.5315, 0.1278, 0.2821], ["O", 0.0827, 0.4885, 0.2179], ["O", 0.7728, 0.6629, 0.6087], ["O", 0.3368, 0.3969, 0.5363], ["O", 0.3481, 0.8604, 0.2165], ["Zr", 0.0675, 0.9953, 0.8648], ["Y", 0.3925, 0.0169, 0.354], ["O", 0.5889, 0.3517, 0.2293], ["O", 0.989, 0.9563, 0.223], ["Zr", 0.1465, 0.6008, 0.3546], ["O", 0.8674, 0.4216, 0.5546], ["O", 0.8865, 0.1739, 0.3845], ["Zr", 0.6852, 0.3971, 0.9124], ["Zr", 0.9393, 0.8282, 0.3532], ["O", 0.5931, 0.2895, 0.7712], ["O", 0.0271, 0.5778, 0.9935], ["O", 0.7644, 0.1654, 0.6426], ["O", 0.9998, 0.1278, 0.7693], ["Zr", 0.8665, 0.8874, 0.068], ["Zr", 0.5903, 0.9308, 0.9173], ["O", 0.7961, 0.9092, 0.4035], ["O", 0.4121, 0.8797, 0.9449], ["O", 0.2215, 0.4347, 0.9853], ["Zr", 0.2519, 0.2524, 0.593], ["Y", 0.4729, 0.3131, 0.3972], ["Zr", 0.2061, 0.5914, 0.073], ["O", 0.6016, 0.2299, 0.52], ["O", 0.6166, 0.453, 0.4958], ["Zr", 0.343, 0.0572, 0.882], ["O", 0.8489, 0.5874, 0.3714], ["Y", 0.408, 0.7217, 0.3386], ["Zr", 0.7423, 0.6502, 0.8025], ["O", 0.5578, 0.5933, 0.2806], ["Y", 0.9685, 0.356, 0.3837], ["O", 0.281, 0.6456, 0.4803], ["Zr", 0.7138, 0.3502, 0.6244], ["Y", 0.8865, 0.557, 0.1492], ["O", 0.5583, 0.997, 0.5232], ["Zr", 0.4656, 0.4751, 0.1615], ["Y", 0.1932, 0.287, 0.1131], ["O", 0.3468, 0.8772, 0.4871], ["Y", 0.1714, 0.8337, 0.6027], ["Zr", 0.4797, 0.852, 0.611], ["Zr", 0.5728, 0.1233, 0.6765], ["O", 0.0078, 0.2844, 0.9977], ["O", 0.3491, 0.1746, 0.4593], ["O", 0.3455, 0.7605, 0.7007], ["O", 0.3538, 0.3512, 0.2209], ["Zr", 0.6761, 0.5994, 0.4381], ["O", 0.0451, 0.854, 0.0001], ["O", 0.3066, 0.5779, 0.2412], ["Zr", 0.9455, 0.5869, 0.5787], ["O", 0.0311, 0.7141, 0.4718], ["O", 0.5125, 0.0901, 0.9893], ["O", 0.2085, 0.044, 0.2737], ["O", 0.3832, 0.5415, 0.7748], ["Y", 0.3773, 0.358, 0.8535], ["O", 0.5841, 0.7582, 0.8129], ["O", 0.0531, 0.2196, 0.2329], ["O", 0.0636, 0.939, 0.4637], ["O", 0.5546, 0.7317, 0.4901], ["O", 0.1, 0.2249, 0.4949], ["O", 0.0291, 0.8544, 0.7496], ["O", 0.8741, 0.7519, 0.1856], ["Zr", 0.8334, 0.1573, 0.823], ["O", 0.3792, 0.1911, 0.725], ["O", 0.1908, 0.3875, 0.7267], ["O", 0.2184, 0.9959, 0.752], ["O", 0.7531, 0.5487, 0.9827], ["O", 0.6875, 0.8978, 0.063]]}, "notes_on_the_results": {"known_limit": "Against 12 measured cases on GaN and SiC, ten of this method's conduction edges were within about 0.8 eV, as often high as low. MgO's was about 3 eV too low, and that of an oxide of Al and Ti 1.5 eV too high. So a change in the barrier for electrons between insulators was no better than predicting none. "}, "run_times": ["r²SCAN and HSE06 on the channel's crystal in our DFT code (8 atoms): 8 s on 16 vCPUs (Intel Xeon).", "melt, quench and vibrations of the glass with PET-MAD, 6 runs (97 atoms): 1,928 to 1,986 s each on 4 vCPUs (AMD EPYC).", "r²SCAN relaxation of the glass in our DFT code, 6 runs (97 atoms): 87 to 364 s each on 16 vCPUs (AMD EPYC, Intel Xeon).", "levels of the glass in our DFT code, once with HSE06 and twice with dielectric-dependent PBE0, 6 runs (97 atoms): 186 to 723 s each on 16 vCPUs (AMD EPYC, Intel Xeon).", "melt and quench of the insulator on the channel with PET-MAD, 10 runs (274 atoms): 1,029 to 2,319 s each on 16 vCPUs (AMD EPYC, Intel Xeon).", "r²SCAN relaxation of the stack in our DFT code, 10 runs (370 atoms): 165 to 379 s each on 16 vCPUs (AMD EPYC, Intel Xeon)."]}